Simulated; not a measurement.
{"material": "GaAs/ZnSe₀.₇₅Te₀.₂₅ on GaAs(110)", "family": "junctions between semiconductors of different families", "design": {"substrate": "GaAs", "face": "110", "first": "GaAs", "second": "ZnSe0.75Te0.25"}, "junction": "GaAs/ZnSe₀.₇₅Te₀.₂₅ on GaAs(110)", "substrate": "GaAs", "face": "110", "method": "VASP. Each layer is strained to the substrate's lattice and relaxed in r²SCAN+rVV10. Its band edges are HSE06's, plus the shift that spin–orbit coupling gives the valence edge in r²SCAN. A superlattice of the two, relaxed in r²SCAN, lines them up. An alloy's conduction edge is the centre of its lowest unfolded valley. Its valence edge comes from the centre of its cell's three top levels, split again by the standard three-band formula, with its parents' calculated splitting under this strain and the cell's own strength of spin–orbit coupling.", "check_against_measurements": {"summary": "Against 14 measured junctions between families, the barrier for holes missed by 0.38 eV on average and by up to 0.75. Ten have germanium or its tin alloy as one side, six of them from one laboratory, and all ten steps came out too large in size. Only two join a III–V to a II–VI, and both came out about 0.2 eV too small. The other two, with silicon and copper chloride, came out 0.6 eV too small, and silicon-rich layers were left out of these rules after that was seen. Ten were measured on (001), where the offset depends on the interface's make-up, and all were calculated on (110). Barriers for electrons missed by 0.34 on average, their changes were no better than predicting none, and the gaps weren't scored.", "properties": {"barrier for holes": {"bar": "missed, with values 0.38 eV off on average against a bar of 0.34, though its error in a change is 0.17 where predicting no change has 0.49", "least_change_taken_as_resolved": "0.65 eV"}}, "failed": {"barrier for electrons": "an error in a change of 0.34 eV, against a bar of 0.17 and 0.33 for predicting no change"}}, "limits": "The atoms are at rest and the interfaces abrupt. Each layer is taken as coherent and uniform, whether or not it could be grown so. This method's gaps are mostly too small, by up to about 0.3 eV in cubic III–V compounds, 0.5 in cubic II–VI ones and 0.9 in ZnO, so it can close a narrow gap that is really open. Real interfaces between families mix and dope each other, which is left out. Against the centre of the top levels in cells of 256 atoms, in r²SCAN without spin–orbit coupling, an alloy's valence edge was mostly within 0.04 eV, but up to 0.12 too low in alloys of very unlike anions, whose highest, partly localised level lay up to 0.18 above it. The small cell also mixes the valleys, so the conduction edge can lie 0.3 eV above the cell's lowest level, and is then uncertain by about 0.1.", "definition": "A barrier is the step in energy that a carrier meets in passing from the first layer into the second, as the mean of the superlattice's two interfaces. For electrons it is the second layer's conduction edge less the first's, and for holes the first layer's valence edge less the second's.", "barriers_eV": {"HSE06": {"electrons": 0.168, "holes": 0.525}, "HSE06 with spin–orbit coupling": {"electrons": 0.168, "holes": 0.48}}, "alignment_as_calculated": "of type I, with both carriers in the first layer, though its smaller barrier is near enough to zero for the method's error to change the type", "first_layer": {"material": "GaAs", "cell": "four atoms", "unstrained_a_by_Vegards_law_A": 5.651, "mean_strain_in_plane_percent": 0.0, "strain_along_growth_axis_percent": -0.0, "mean_tensile_stress_in_plane_GPa": -0.0, "mean_bond_lengths_A": {"Ga–As": 2.447}, "band_gap_eV": {"HSE06": 1.412, "HSE06 with spin–orbit coupling": 1.304}, "HSE06_valleys_above_conduction_edge_eV": {"Γ": [-0.0], "L": [0.35, 0.35, 0.35, 0.35], "Δ": [0.62, 0.62, 0.62], "X": [0.65, 0.65, 0.65]}, "r2SCAN_splitting_of_top_two_valence_bands_eV": 0.0, "structure_before_relaxing": {"cell_A": [[3.996, 0.0, 0.0], [0.0, 5.651, 0.0], [0.0, 0.0, 3.996]], "symbols": ["Ga", "As", "Ga", "As"], "positions_A": [[0.0, 0.0, 0.999], [0.0, 1.413, 2.997], [1.998, 2.826, 2.997], [1.998, 4.238, 0.999]]}, "structure_after_relaxing": {"cell_A": [[3.996, 0.0, 0.0], [0.0, 5.651, 0.0], [0.0, 0.0, 3.996]], "symbols": ["Ga", "As", "Ga", "As"], "positions_A": [[0.0, 0.0, 0.999], [0.0, 1.413, 2.997], [1.998, 2.826, 2.997], [1.998, 4.238, 0.999]]}}, "second_layer": {"material": "ZnSe0.75Te0.25", "cell": "one special quasirandom structure of 32 atoms", "unstrained_a_by_Vegards_law_A": 5.757, "mean_strain_in_plane_percent": -1.84, "strain_along_growth_axis_percent": 1.52, "mean_tensile_stress_in_plane_GPa": -2.2, "mean_bond_lengths_A": {"Zn–Se": 2.443, "Zn–Te": 2.58}, "band_gap_eV": {"HSE06": 2.105, "HSE06 with spin–orbit coupling": 1.953}, "HSE06_valleys_above_conduction_edge_eV": {"Γ": [0.0], "L": [1.19, 1.19, 0.88, 0.88], "X": [1.23, 1.23, 1.0], "Δ": [1.32, 1.33, 1.1]}, "splitting_of_top_two_valence_bands_from_its_parents_under_this_strain_eV": 0.121, "small_cells_own_highest_level_above_the_valence_edge_eV": 0.093, "structure_before_relaxing": {"cell_A": [[7.992, 0.0, 0.0], [0.0, 11.302, 0.0], [0.0, 0.0, 8.233]], "symbols": ["Zn", "Se", "Zn", "Se", "Zn", "Se", "Zn", "Se", "Zn", "Se", "Zn", "Se", "Zn", "Te", "Zn", "Se", "Zn", "Se", "Zn", "Se", "Zn", "Te", "Zn", "Te", "Zn", "Se", "Zn", "Se", "Zn", "Te", "Zn", "Se"], "positions_A": [[0.0, 0.0, 1.029], [0.0, 1.413, 3.087], [1.998, 2.826, 3.087], [1.998, 4.238, 1.029], [0.0, 0.0, 5.146], [0.0, 1.413, 7.204], [1.998, 2.826, 7.204], [1.998, 4.238, 5.146], [0.0, 5.651, 1.029], [0.0, 7.064, 3.087], [1.998, 8.476, 3.087], [1.998, 9.889, 1.029], [0.0, 5.651, 5.146], [0.0, 7.064, 7.204], [1.998, 8.476, 7.204], [1.998, 9.889, 5.146], [3.996, 0.0, 1.029], [3.996, 1.413, 3.087], [5.994, 2.826, 3.087], [5.994, 4.238, 1.029], [3.996, 0.0, 5.146], [3.996, 1.413, 7.204], [5.994, 2.826, 7.204], [5.994, 4.238, 5.146], [3.996, 5.651, 1.029], [3.996, 7.064, 3.087], [5.994, 8.476, 3.087], [5.994, 9.889, 1.029], [3.996, 5.651, 5.146], [3.996, 7.064, 7.204], [5.994, 8.476, 7.204], [5.994, 9.889, 5.146]]}, "structure_after_relaxing": {"cell_A": [[7.992, 0.0, 0.0], [0.0, 11.302, 0.0], [0.0, 0.0, 8.266]], "symbols": ["Zn", "Se", "Zn", "Se", "Zn", "Se", "Zn", "Se", "Zn", "Se", "Zn", "Se", "Zn", "Te", "Zn", "Se", "Zn", "Se", "Zn", "Se", "Zn", "Te", "Zn", "Te", "Zn", "Se", "Zn", "Se", "Zn", "Te", "Zn", "Se"], "positions_A": [[0.013, 0.017, 1.051], [0.022, 1.365, 3.084], [1.991, 2.795, 3.099], [1.983, 4.19, 1.082], [0.001, 0.042, 5.147], [0.021, 1.361, 7.248], [1.911, 2.909, 7.242], [1.982, 4.186, 5.125], [0.005, 5.608, 1.136], [0.011, 7.077, 3.077], [1.985, 8.487, 3.087], [1.978, 9.896, 1.089], [0.092, 5.7, 5.063], [0.013, 7.074, 7.252], [1.999, 8.693, 7.242], [1.978, 9.901, 5.111], [3.983, -0.061, 1.133], [3.977, 1.374, 3.083], [6.002, 2.711, 3.012], [6.004, 4.199, 1.084], [3.998, -0.041, 5.06], [3.979, 1.363, 7.243], [6.085, 2.836, 7.329], [6.009, 4.19, 5.125], [3.985, 5.593, 1.124], [3.982, 7.077, 3.08], [6.005, 8.471, 3.098], [6.012, 9.899, 1.085], [3.905, 5.672, 5.073], [3.982, 7.073, 7.249], [5.993, 8.67, 7.228], [6.015, 9.901, 5.109]]}}, "superlattice_before_relaxing": {"cell_A": [[7.992, 0.0, 0.0], [0.0, 11.302, 0.0], [0.0, 0.0, 32.515]], "symbols": ["Ga", "As", "Ga", "As", "Ga", "As", "Ga", "As", "Ga", "As", "Ga", "As", "Ga", "As", "Ga", "As", "Ga", "As", "Ga", "As", "Ga", "As", "Ga", "As", "Ga", "As", "Ga", "As", "Ga", "As", "Ga", "As", "Ga", "As", "Ga", "As", "Ga", "As", "Ga", "As", "Ga", "As", "Ga", "As", "Ga", "As", "Ga", "As", "Ga", "As", "Ga", "As", "Ga", "As", "Ga", "As", "Ga", "As", "Ga", "As", "Ga", "As", "Ga", "As", "Zn", "Se", "Zn", "Se", "Zn", "Se", "Zn", "Se", "Zn", "Se", "Zn", "Se", "Zn", "Te", "Zn", "Se", "Zn", "Se", "Zn", "Se", "Zn", "Te", "Zn", "Te", "Zn", "Se", "Zn", "Se", "Zn", "Te", "Zn", "Se", "Zn", "Se", "Zn", "Se", "Zn", "Se", "Zn", "Se", "Zn", "Se", "Zn", "Se", "Zn", "Te", "Zn", "Se", "Zn", "Se", "Zn", "Se", "Zn", "Te", "Zn", "Te", "Zn", "Se", "Zn", "Se", "Zn", "Te", "Zn", "Se"], "positions_A": [[0.0, 0.0, 0.999], [0.0, 1.413, 2.997], [1.998, 2.826, 2.997], [1.998, 4.238, 0.999], [0.0, 0.0, 4.995], [0.0, 1.413, 6.993], [1.998, 2.826, 6.993], [1.998, 4.238, 4.995], [0.0, 0.0, 8.991], [0.0, 1.413, 10.989], [1.998, 2.826, 10.989], [1.998, 4.238, 8.991], [0.0, 0.0, 12.987], [0.0, 1.413, 14.984], [1.998, 2.826, 14.984], [1.998, 4.238, 12.987], [0.0, 5.651, 0.999], [0.0, 7.064, 2.997], [1.998, 8.476, 2.997], [1.998, 9.889, 0.999], [0.0, 5.651, 4.995], [0.0, 7.064, 6.993], [1.998, 8.476, 6.993], [1.998, 9.889, 4.995], [0.0, 5.651, 8.991], [0.0, 7.064, 10.989], [1.998, 8.476, 10.989], [1.998, 9.889, 8.991], [0.0, 5.651, 12.987], [0.0, 7.064, 14.984], [1.998, 8.476, 14.984], [1.998, 9.889, 12.987], [3.996, 0.0, 0.999], [3.996, 1.413, 2.997], [5.994, 2.826, 2.997], [5.994, 4.238, 0.999], [3.996, 0.0, 4.995], [3.996, 1.413, 6.993], [5.994, 2.826, 6.993], [5.994, 4.238, 4.995], [3.996, 0.0, 8.991], [3.996, 1.413, 10.989], [5.994, 2.826, 10.989], [5.994, 4.238, 8.991], [3.996, 0.0, 12.987], [3.996, 1.413, 14.984], [5.994, 2.826, 14.984], [5.994, 4.238, 12.987], [3.996, 5.651, 0.999], [3.996, 7.064, 2.997], [5.994, 8.476, 2.997], [5.994, 9.889, 0.999], [3.996, 5.651, 4.995], [3.996, 7.064, 6.993], [5.994, 8.476, 6.993], [5.994, 9.889, 4.995], [3.996, 5.651, 8.991], [3.996, 7.064, 10.989], [5.994, 8.476, 10.989], [5.994, 9.889, 8.991], [3.996, 5.651, 12.987], [3.996, 7.064, 14.984], [5.994, 8.476, 14.984], [5.994, 9.889, 12.987], [0.013, 0.017, 17.034], [0.022, 1.365, 19.067], [1.991, 2.795, 19.082], [1.983, 4.19, 17.066], [0.001, 0.042, 21.13], [0.021, 1.361, 23.231], [1.911, 2.909, 23.226], [1.982, 4.186, 21.109], [0.005, 5.608, 17.119], [0.011, 7.077, 19.061], [1.985, 8.487, 19.071], [1.978, 9.896, 17.073], [0.092, 5.7, 21.047], [0.013, 7.074, 23.235], [1.999, 8.693, 23.225], [1.978, 9.901, 21.094], [3.983, 11.241, 17.116], [3.977, 1.374, 19.067], [6.002, 2.711, 18.995], [6.004, 4.199, 17.068], [3.998, 11.261, 21.043], [3.979, 1.363, 23.226], [6.085, 2.836, 23.313], [6.009, 4.19, 21.109], [3.985, 5.593, 17.107], [3.982, 7.077, 19.064], [6.005, 8.471, 19.081], [6.012, 9.899, 17.069], [3.905, 5.672, 21.056], [3.982, 7.073, 23.232], [5.993, 8.67, 23.211], [6.015, 9.901, 21.092], [0.013, 0.017, 25.3], [0.022, 1.365, 27.333], [1.991, 2.795, 27.348], [1.983, 4.19, 25.331], [0.001, 0.042, 29.396], [0.021, 1.361, 31.497], [1.911, 2.909, 31.491], [1.982, 4.186, 29.374], [0.005, 5.608, 25.385], [0.011, 7.077, 27.326], [1.985, 8.487, 27.336], [1.978, 9.896, 25.338], [0.092, 5.7, 29.313], [0.013, 7.074, 31.501], [1.999, 8.693, 31.491], [1.978, 9.901, 29.36], [3.983, 11.241, 25.382], [3.977, 1.374, 27.332], [6.002, 2.711, 27.261], [6.004, 4.199, 25.333], [3.998, 11.261, 29.309], [3.979, 1.363, 31.492], [6.085, 2.836, 31.578], [6.009, 4.19, 29.374], [3.985, 5.593, 25.373], [3.982, 7.077, 27.329], [6.005, 8.471, 27.347], [6.012, 9.899, 25.334], [3.905, 5.672, 29.322], [3.982, 7.073, 31.498], [5.993, 8.67, 31.477], [6.015, 9.901, 29.358]]}, "superlattice_after_relaxing": {"cell_A": [[7.992, 0.0, 0.0], [0.0, 11.302, 0.0], [0.0, 0.0, 32.515]], "symbols": ["Ga", "As", "Ga", "As", "Ga", "As", "Ga", "As", "Ga", "As", "Ga", "As", "Ga", "As", "Ga", "As", "Ga", "As", "Ga", "As", "Ga", "As", "Ga", "As", "Ga", "As", "Ga", "As", "Ga", "As", "Ga", "As", "Ga", "As", "Ga", "As", "Ga", "As", "Ga", "As", "Ga", "As", "Ga", "As", "Ga", "As", "Ga", "As", "Ga", "As", "Ga", "As", "Ga", "As", "Ga", "As", "Ga", "As", "Ga", "As", "Ga", "As", "Ga", "As", "Zn", "Se", "Zn", "Se", "Zn", "Se", "Zn", "Se", "Zn", "Se", "Zn", "Se", "Zn", "Te", "Zn", "Se", "Zn", "Se", "Zn", "Se", "Zn", "Te", "Zn", "Te", "Zn", "Se", "Zn", "Se", "Zn", "Te", "Zn", "Se", "Zn", "Se", "Zn", "Se", "Zn", "Se", "Zn", "Se", "Zn", "Se", "Zn", "Se", "Zn", "Te", "Zn", "Se", "Zn", "Se", "Zn", "Se", "Zn", "Te", "Zn", "Te", "Zn", "Se", "Zn", "Se", "Zn", "Te", "Zn", "Se"], "positions_A": [[0.002, 0.036, 1.092], [-0.004, 1.494, 3.043], [1.995, 2.895, 3.03], [1.979, 4.242, 0.999], [-0.0, 0.048, 5.024], [-0.0, 1.47, 7.022], [1.997, 2.887, 7.03], [2.0, 4.306, 5.034], [0.0, 0.063, 9.026], [0.0, 1.472, 11.026], [1.997, 2.886, 11.035], [1.997, 4.297, 9.034], [0.001, 0.074, 13.035], [-0.002, 1.436, 15.055], [1.998, 2.815, 14.967], [1.998, 4.308, 13.034], [0.001, 5.631, 1.163], [-0.003, 7.133, 3.066], [1.992, 8.537, 3.02], [1.985, 9.949, 1.034], [-0.001, 5.714, 5.057], [0.0, 7.129, 7.045], [1.997, 8.54, 7.037], [2.0, 9.942, 5.031], [-0.0, 5.71, 9.035], [0.0, 7.126, 11.027], [1.997, 8.54, 11.032], [1.997, 9.953, 9.034], [-0.0, 5.723, 13.026], [-0.001, 7.081, 15.042], [1.999, 8.456, 14.952], [1.998, 9.959, 13.03], [3.991, -0.017, 1.182], [3.997, 1.496, 3.078], [5.995, 2.902, 3.063], [6.008, 4.246, 1.043], [3.994, 0.058, 5.052], [3.995, 1.473, 7.042], [5.993, 2.884, 7.041], [5.99, 4.309, 5.057], [3.995, 0.06, 9.034], [3.995, 1.473, 11.026], [5.994, 2.884, 11.03], [5.994, 4.298, 9.036], [3.995, 0.075, 13.027], [3.999, 1.439, 15.039], [5.995, 2.822, 14.947], [5.994, 4.31, 13.019], [3.99, 5.602, 1.125], [3.996, 7.128, 3.028], [5.997, 8.546, 3.006], [6.002, 9.949, 1.004], [3.995, 5.725, 5.039], [3.994, 7.13, 7.038], [5.993, 8.54, 7.033], [5.99, 9.942, 5.025], [3.995, 5.709, 9.031], [3.995, 7.126, 11.026], [5.994, 8.54, 11.035], [5.994, 9.952, 9.034], [3.996, 5.724, 13.029], [3.998, 7.08, 15.049], [5.994, 8.464, 14.966], [5.994, 9.96, 13.036], [0.007, -0.029, 16.971], [0.026, 1.288, 19.041], [1.995, 2.728, 19.043], [2.001, 4.183, 17.053], [0.003, -0.011, 21.112], [0.022, 1.309, 23.205], [1.915, 2.853, 23.176], [1.981, 4.124, 21.061], [0.006, 5.638, 16.969], [0.018, 7.019, 19.003], [1.993, 8.436, 19.044], [2.0, 9.828, 17.018], [0.089, 5.637, 20.985], [0.013, 7.007, 23.183], [2.002, 8.623, 23.177], [1.982, 9.851, 21.058], [3.99, 11.272, 16.943], [3.979, 1.298, 18.995], [6.006, 2.642, 18.931], [5.993, 4.184, 17.018], [4.003, 11.211, 20.99], [3.98, 1.303, 23.183], [6.083, 2.779, 23.269], [6.011, 4.119, 21.049], [3.992, 5.65, 16.989], [3.982, 7.019, 19.039], [6.004, 8.404, 19.072], [5.993, 9.826, 17.047], [3.908, 5.602, 21.013], [3.984, 7.003, 23.191], [5.992, 8.603, 23.173], [6.018, 9.848, 21.064], [0.016, -0.047, 25.261], [0.018, 1.297, 27.298], [1.984, 2.73, 27.296], [1.981, 4.129, 25.285], [-0.0, -0.033, 29.361], [0.02, 1.328, 31.455], [1.907, 2.923, 31.485], [1.98, 4.12, 29.315], [0.005, 5.55, 25.341], [0.011, 7.012, 27.291], [1.983, 8.424, 27.295], [1.98, 9.829, 25.292], [0.085, 5.622, 29.272], [0.012, 7.057, 31.444], [2.0, 8.705, 31.5], [1.98, 9.835, 29.314], [3.983, 11.181, 25.342], [3.974, 1.312, 27.297], [6.002, 2.649, 27.218], [6.004, 4.139, 25.292], [3.999, 11.19, 29.271], [3.979, 1.344, 31.443], [6.09, 2.837, 31.613], [6.008, 4.112, 29.342], [3.983, 5.532, 25.336], [3.983, 7.014, 27.291], [6.007, 8.409, 27.297], [6.013, 9.838, 25.289], [3.907, 5.591, 29.271], [3.979, 7.049, 31.425], [5.986, 8.679, 31.474], [6.014, 9.834, 29.304]]}, "run_times": ["r²SCAN+rVV10 relaxation of a strained layer in VASP, 2 runs (4 to 32 atoms): 31 to 1,994 s each on 16 vCPUs (AMD EPYC).", "r²SCAN and HSE06 levels of a strained layer in VASP, 2 runs (4 to 32 atoms): 118 to 1,917 s each on 16 vCPUs (AMD EPYC).", "r²SCAN levels of a strained layer, without and with spin–orbit coupling, in VASP, 2 runs (4 to 32 atoms): 30 to 754 s each on 16 vCPUs (AMD EPYC, Intel Xeon).", "r²SCAN relaxation of the superlattice in VASP (128 atoms): 1,945 s on 60 vCPUs (Intel Xeon)."]}